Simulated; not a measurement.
{"material": "amorphous SiO₂/largely crystalline HfO₂ with an oxide layer of 50% Ce and 50% W", "family": "dipole layers between amorphous silica and largely crystalline hafnia", "design": {"dopant": "Ce", "codopant": "W", "share": 50}, "added_cations_1e14_per_cm2": {"Ce": 3.63, "W": 3.63}, "method": "Learned potentials made this structure. NEP89 quenched the two films, and PET-MAD relaxed them, and then, with every mass set to 25 u, melted the middle of the stack at 5000 K, held it at 3200 K for 4.5 ps, cooled it to 1400 K in 9 ps and then to 100 K, and relaxed it. r²SCAN at 500 eV (PAW, Γ point, dipole correction) then relaxed it for up to 12 steps, towards 0.12 eV/Å. Atoms tagged 0 stayed where the potentials put them, and those tagged 2 moved as one body. The undoped stacks' and crystalline oxides' values were calculated beforehand in the DFT code, with the same PAW files. A threshold shift is the vacuum step of a blank, which is the same stack with a layer of HfO₂, less this stack's.", "check_against_measurements": "This method missed its check: for six elements, differences between mean shifts were 0.32 V off, where 0.25 was allowed and predicting no change gives 0.44. That supports a large change's direction, and not its size. The other quantities are unchecked. No measured shift was compared for Ce. No measured shift was compared for W.", "limits": "There is no silicon channel, gate metal or fixed charge, and the layer was put at the interface by hand. The potentials have no explicit long-range electrostatics. PET-MAD's energies favour large dipoles more than r²SCAN's do, so it probably exaggerates differences between layers. The slab's free faces can set its gap. The melt's height is fixed by an assumed volume for each oxide, which the added thickness mostly repeats.", "note": "This is one small glass. Its step scatters from glass to glass by 0.6 to 1.2 V, depending on the layer, so only the mean of many is a prediction. A state's shares are as the DFT code divides it among the atoms, and another division would give other shares.", "zero_of_the_shifts": "The blank only adds HfO₂ to HfO₂, which should shift nothing, yet its vacuum step lies 0.26 ± 0.05 V from that of the stack with no layer, for an unknown cause. So the zero of these shifts is unsure by about that much, and those from the blank were mostly more negative than the measured ones.", "threshold_shift_of_all_cells_V": {"mean": -0.465, "standard_error": 0.059, "cells": 124, "mean_from_the_stack_with_no_layer": -0.196}, "r2SCAN": {"vacuum_step_hafnia_less_silica_eV": -0.695, "slab_gap_eV": 1.423, "highest_filled_state_shares": {"O": 0.95, "Si": 0.0, "Hf": 0.05, "Ce": 0.0, "W": 0.0}, "lowest_empty_state_shares": {"O": 0.04, "Si": 0.0, "Hf": 0.0, "Ce": 0.95, "W": 0.01}, "threshold_shift_V": -0.924, "largest_force_left_eV_per_angstrom": 0.093, "dopants": {"Ce": {"effective_coordination_number": 5.22, "oxygen_bond_angstrom": 2.227, "share_of_its_oxygens_on_Si": 0.36, "share_of_its_oxygens_on_Hf": 0.32}, "W": {"effective_coordination_number": 4.79, "oxygen_bond_angstrom": 1.859, "share_of_its_oxygens_on_Si": 0.17, "share_of_its_oxygens_on_Hf": 0.28}}, "Si_O_Si_bridges": 44, "oxygens_on_one_Si": 9, "O_O_bonds": 0}, "structure_from_the_learned_potentials": {"cell_angstrom": [10.5, 10.5, 30.0], "elements": "O O O O O O Si Si O Si Si O Si Si O O O Si O O O O O Si O Si O O O O O O Si O O Si Si Si O Si O O O O Si O O O Si O O Si Si Si O Si O O O Si O Si O O O Si O O O Si O O O Hf O Hf O O Hf O O O O O Hf Hf O O O O O O Hf O Hf O O O O Hf O O O O O O Hf Hf Hf Hf O O Hf O O O Hf Hf O O O Hf O O O Hf Hf Hf O Hf O O O Hf Hf O O Hf O O O O O Hf O Ce Ce O O O O Ce O O O W O O W O O O O O O O O W O O W Ce", "tags": "0100101101011100000011111000011001011101100101010000111000100011111111112112211222121222121121121111222111121211222221222121222221211211121121111111111111111111111111111111", "positions_angstrom": [[6.141, 8.973, 7.313], [8.226, 3.491, 10.793], [9.391, 1.949, 9.073], [10.166, 5.298, 6.267], [1.071, 7.886, 10.0], [6.963, 2.756, 8.426], [8.351, 3.209, 9.196], [1.23, 9.766, 13.266], [1.742, 6.793, 5.495], [4.475, 7.64, 11.872], [8.683, 5.002, 6.873], [8.87, 0.161, 11.176], [7.174, 4.4, 11.619], [3.204, 9.833, 15.697], [5.403, 3.307, 6.468], [3.148, 7.397, 7.672], [1.824, 9.548, 7.996], [3.17, 6.574, 6.267], [3.683, 3.306, 8.446], [4.172, 9.455, 9.063], [4.55, 9.823, 14.784], [5.955, 3.571, 12.315], [6.612, 5.404, 10.52], [3.162, 3.288, 10.054], [4.873, 7.204, 10.37], [0.199, 6.823, 6.018], [8.494, 9.266, 6.589], [4.538, 7.1, 5.539], [6.724, 8.22, 5.018], [2.016, 3.635, 11.237], [2.347, 10.318, 12.262], [7.877, 6.436, 6.652], [0.592, 8.653, 8.583], [2.154, 1.906, 9.606], [10.077, 9.801, 9.067], [9.016, 0.405, 9.567], [1.292, 7.338, 11.578], [5.295, 10.189, 13.398], [7.638, 0.006, 8.828], [5.397, 2.128, 11.915], [3.23, 8.808, 16.982], [3.407, 5.007, 6.519], [8.854, 4.558, 8.447], [0.746, 5.83, 11.891], [5.357, 8.448, 5.956], [2.097, 3.344, 16.047], [4.016, 9.436, 6.298], [10.405, 2.623, 21.091], [8.147, 7.855, 5.807], [7.968, 3.675, 6.188], [6.979, 1.038, 6.48], [7.304, 10.127, 7.301], [10.066, 1.96, 13.808], [5.146, 5.674, 9.91], [6.944, 10.168, 13.289], [4.506, 4.257, 7.435], [0.11, 7.644, 7.42], [5.345, 5.358, 8.348], [4.83, 1.235, 13.135], [3.329, 9.028, 7.747], [9.567, 7.525, 5.04], [6.842, 2.643, 6.816], [4.253, 2.174, 10.783], [1.697, 0.214, 19.348], [2.882, 7.382, 11.972], [7.811, 0.684, 12.304], [3.987, 4.727, 10.468], [8.532, 1.777, 13.252], [5.444, 6.824, 12.929], [1.294, 4.357, 12.464], [0.58, 8.419, 12.589], [0.22, 0.495, 13.465], [10.31, 3.623, 24.98], [3.313, 9.368, 19.495], [3.355, 5.065, 17.37], [10.309, 10.313, 23.455], [5.059, 9.195, 23.167], [6.655, 1.302, 11.333], [5.055, 6.768, 20.82], [5.058, 6.473, 22.968], [5.06, 3.944, 23.158], [6.807, 3.624, 24.977], [3.258, 2.672, 21.004], [8.559, 9.198, 23.162], [5.013, 1.475, 20.82], [6.809, 5.062, 23.448], [10.311, 6.429, 24.92], [10.307, 1.18, 24.932], [6.74, 2.574, 21.156], [1.558, 9.194, 23.163], [1.544, 2.863, 19.058], [3.362, 5.354, 21.239], [1.558, 7.721, 24.552], [3.326, 0.073, 21.292], [3.316, 4.174, 19.503], [8.56, 3.948, 23.166], [5.801, 5.222, 15.219], [3.287, 7.915, 20.938], [1.455, 8.131, 19.086], [6.847, 9.394, 19.539], [5.066, 1.222, 22.971], [8.559, 6.476, 22.965], [3.306, 8.869, 24.982], [6.783, 0.072, 21.282], [5.025, 0.077, 19.33], [9.315, 7.015, 17.014], [6.76, 4.005, 19.685], [1.559, 2.474, 24.556], [8.57, 6.803, 20.84], [5.058, 7.722, 24.555], [5.017, 8.063, 19.073], [9.97, 4.117, 17.549], [10.311, 5.06, 23.449], [3.309, 6.427, 24.924], [1.563, 6.471, 22.966], [10.307, 8.871, 24.979], [3.309, 10.308, 23.454], [10.273, 9.441, 19.654], [6.808, 6.43, 24.923], [6.809, 8.872, 24.98], [8.56, 1.228, 22.971], [1.612, 1.519, 20.865], [1.561, 3.941, 23.162], [6.761, 7.892, 20.984], [3.31, 3.621, 24.979], [3.31, 5.059, 23.449], [8.558, 7.726, 24.55], [5.06, 2.476, 24.553], [3.311, 1.179, 24.923], [8.543, 1.519, 20.894], [1.555, 1.221, 22.974], [5.028, 2.939, 19.309], [7.1, 4.052, 17.607], [6.809, 10.314, 23.456], [10.314, 4.102, 19.673], [10.339, 0.116, 21.314], [8.542, 0.196, 19.403], [8.559, 2.475, 24.557], [7.083, 6.583, 17.365], [8.317, 5.003, 15.399], [6.813, 1.181, 24.931], [0.19, 3.279, 13.046], [10.263, 5.369, 21.319], [1.536, 6.777, 20.821], [6.141, 7.782, 15.408], [0.997, 1.784, 17.042], [0.715, 8.223, 16.707], [10.356, 7.898, 21.103], [2.682, 0.741, 16.252], [9.248, 9.142, 15.69], [0.949, 5.987, 15.986], [4.88, 6.702, 17.101], [8.617, 5.47, 19.304], [4.793, 9.216, 12.165], [0.136, 9.94, 17.602], [7.895, 8.15, 16.281], [8.623, 8.234, 19.373], [10.164, 2.069, 15.41], [8.475, 5.095, 17.135], [2.241, 4.727, 13.755], [8.184, 7.304, 14.452], [5.077, 5.458, 19.272], [1.911, 9.288, 14.726], [8.546, 2.972, 19.508], [3.554, 6.501, 15.315], [6.798, 5.356, 21.277], [7.078, 9.311, 17.382], [6.745, 6.221, 14.14], [7.73, 5.281, 12.84], [1.52, 5.356, 19.426], [2.41, 5.102, 15.617], [2.927, 0.219, 10.283]]}, "structure_after_r2SCAN": {"cell_angstrom": [10.5, 10.5, 30.0], "elements": "O O O O O O Si Si O Si Si O Si Si O O O Si O O O O O Si O Si O O O O O O Si O O Si Si Si O Si O O O O Si O O O Si O O Si Si Si O Si O O O Si O Si O O O Si O O O Si O O O Hf O Hf O O Hf O O O O O Hf Hf O O O O O O Hf O Hf O O O O Hf O O O O O O Hf Hf Hf Hf O O Hf O O O Hf Hf O O O Hf O O O Hf Hf Hf O Hf O O O Hf Hf O O Hf O O O O O Hf O Ce Ce O O O O Ce O O O W O O W O O O O O O O O W O O W Ce", "tags": "0100101101011100000011111000011001011101100101010000111000100011111111112112211222121222121121121111222111121211222221222121222221211211121121111111111111111111111111111111", "positions_angstrom": [[6.141, 8.973, 7.313], [8.238, 3.518, 10.772], [9.391, 1.949, 9.073], [10.166, 5.298, 6.267], [1.094, 7.917, 9.982], [6.963, 2.756, 8.426], [8.356, 3.208, 9.188], [1.241, 9.932, 13.194], [1.742, 6.793, 5.495], [4.496, 7.736, 11.795], [8.683, 5.002, 6.873], [8.867, 0.188, 11.164], [7.198, 4.464, 11.562], [3.219, 10.061, 15.586], [5.403, 3.307, 6.468], [3.148, 7.397, 7.672], [1.824, 9.548, 7.996], [3.17, 6.574, 6.267], [3.683, 3.306, 8.446], [4.172, 9.455, 9.063], [4.55, 9.917, 14.69], [5.979, 3.65, 12.273], [6.622, 5.458, 10.467], [3.142, 3.354, 10.039], [4.855, 7.258, 10.299], [0.199, 6.823, 6.018], [8.494, 9.266, 6.589], [4.538, 7.1, 5.539], [6.724, 8.22, 5.018], [1.929, 3.785, 11.098], [2.405, 10.444, 12.232], [7.877, 6.436, 6.652], [0.592, 8.653, 8.583], [2.128, 1.947, 9.609], [10.077, 9.801, 9.067], [9.019, 0.407, 9.559], [1.307, 7.452, 11.568], [5.313, 10.275, 13.321], [7.638, 0.006, 8.828], [5.407, 2.213, 11.876], [3.248, 9.055, 16.877], [3.407, 5.007, 6.519], [8.854, 4.558, 8.447], [0.718, 5.97, 11.87], [5.357, 8.448, 5.956], [2.149, 3.594, 15.94], [4.016, 9.436, 6.298], [10.483, 3.008, 20.887], [8.147, 7.855, 5.807], [7.968, 3.675, 6.188], [6.979, 1.038, 6.48], [7.304, 10.127, 7.301], [10.052, 2.111, 13.712], [5.143, 5.717, 9.895], [6.958, 10.242, 13.248], [4.506, 4.257, 7.435], [0.11, 7.644, 7.42], [5.345, 5.358, 8.348], [4.861, 1.327, 13.101], [3.329, 9.028, 7.747], [9.567, 7.525, 5.04], [6.842, 2.643, 6.816], [4.218, 2.257, 10.793], [1.747, 0.568, 19.1], [2.898, 7.508, 11.946], [7.808, 0.759, 12.261], [3.985, 4.778, 10.46], [8.518, 1.883, 13.179], [5.493, 6.91, 12.804], [1.268, 4.486, 12.37], [0.602, 8.577, 12.534], [0.243, 0.67, 13.35], [10.377, 4.034, 24.745], [3.386, 9.732, 19.258], [3.406, 5.363, 17.177], [10.375, 10.725, 23.219], [5.125, 9.606, 22.932], [6.647, 1.364, 11.277], [5.122, 7.146, 20.586], [5.124, 6.884, 22.733], [5.126, 4.355, 22.923], [6.873, 4.035, 24.742], [3.328, 3.05, 20.789], [8.625, 9.61, 22.926], [5.084, 1.847, 20.584], [6.875, 5.473, 23.213], [10.378, 6.841, 24.684], [10.373, 1.591, 24.696], [6.797, 2.964, 20.935], [1.624, 9.605, 22.928], [1.61, 3.209, 18.862], [3.433, 5.744, 21.003], [1.624, 8.132, 24.316], [3.388, 0.458, 21.043], [3.382, 4.528, 19.296], [8.626, 4.36, 22.93], [5.88, 5.435, 15.114], [3.342, 8.295, 20.694], [1.477, 8.464, 18.873], [6.923, 9.766, 19.279], [5.133, 1.634, 22.735], [8.625, 6.887, 22.73], [3.372, 9.281, 24.746], [6.859, 0.466, 21.023], [5.089, 0.429, 19.091], [9.385, 7.275, 16.79], [6.823, 4.373, 19.475], [1.625, 2.886, 24.321], [8.631, 7.18, 20.6], [5.124, 8.134, 24.319], [5.074, 8.407, 18.833], [10.069, 4.411, 17.354], [10.377, 5.471, 23.213], [3.376, 6.838, 24.688], [1.63, 6.882, 22.73], [10.373, 9.282, 24.743], [3.375, 10.719, 23.218], [10.322, 9.808, 19.448], [6.874, 6.841, 24.687], [6.875, 9.283, 24.745], [8.626, 1.64, 22.735], [1.682, 1.889, 20.638], [1.627, 4.353, 22.926], [6.827, 8.289, 20.721], [3.376, 4.032, 24.743], [3.376, 5.471, 23.213], [8.624, 8.137, 24.315], [5.127, 2.887, 24.317], [3.378, 1.59, 24.688], [8.604, 1.887, 20.668], [1.621, 1.633, 22.738], [5.092, 3.3, 19.084], [7.186, 4.34, 17.409], [6.875, 10.725, 23.22], [10.387, 4.464, 19.48], [10.406, 0.509, 21.073], [8.62, 0.569, 19.151], [8.626, 2.887, 24.322], [7.161, 6.874, 17.152], [8.425, 5.232, 15.206], [6.88, 1.592, 24.695], [0.159, 3.428, 12.95], [10.328, 5.771, 21.083], [1.589, 7.147, 20.6], [6.197, 7.997, 15.182], [1.063, 2.038, 16.91], [0.757, 8.458, 16.601], [10.41, 8.293, 20.887], [2.783, 1.0, 16.102], [9.323, 9.381, 15.484], [1.027, 6.26, 15.752], [4.946, 7.032, 16.914], [8.695, 5.825, 19.071], [4.822, 9.314, 12.073], [0.204, 10.25, 17.37], [7.946, 8.404, 16.051], [8.7, 8.592, 19.107], [10.17, 2.248, 15.306], [8.569, 5.367, 16.94], [2.29, 4.837, 13.608], [8.256, 7.511, 14.259], [5.146, 5.82, 19.039], [1.902, 9.497, 14.668], [8.62, 3.345, 19.317], [3.624, 6.72, 15.092], [6.869, 5.76, 21.035], [7.089, 9.577, 17.117], [6.838, 6.372, 14.0], [7.798, 5.375, 12.73], [1.586, 5.72, 19.204], [2.479, 5.342, 15.433], [2.948, 0.282, 10.235]]}, "run_times": ["melt and quench of 2 cells with the learned potential PET-MAD, 64 runs (172 atoms): 3,196 to 5,453 s each on 4 vCPUs (AMD EPYC).", "r²SCAN relaxation, 128 runs (172 atoms): 432 to 8,788 s each on 16 vCPUs (AMD EPYC, Intel Xeon).", "HSE06 single point, 4 runs (172 atoms): 599 to 1,943 s each on 16 vCPUs (AMD EPYC, Intel Xeon)."]}